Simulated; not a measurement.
{"formula": "Y5Pb3", "space_group": "P6_3/mcm", "property": "relaxed structure and ground state", "method": {"name": "r²SCAN", "program": "dft", "spin_orbit_shift_from": {"band gap": "r²SCAN+SOC", "formation energy": "r²SCAN+SOC"}, "in_general": "The crystal is relaxed with density functional theory in a plane-wave PAW code, using r²SCAN, a meta-GGA functional, with spin. DFT starts from a learned potential's guess (PET-MAD or PET-OMat) where that lies near the starting structure, and from the starting structure too where the guess goes far. A few collinear magnetic orders are tried wherever a moment survives, and the relaxation keeps the starting symmetry unless such an order lowers it. All this is at 0 K, for perfectly ordered crystals, without zero-point energy, spin–orbit coupling, a Hubbard U or long-range dispersion forces."}, "structure": {"cell": {"a": 9.032, "c": 6.662}, "sites": [["Y", "4d", "1/3", "2/3", 0], ["Y", "6g", 0.239, 0, 0.25], ["Pb", "6g", 0.6066, 0, 0.25]], "relaxed_in": "r²SCAN", "starting_structure": "a calculated one from the Materials Project", "before_relaxation": {"space_group": "P6_3/mcm", "cell": {"a": 9.034, "c": 6.658}, "sites": [["Y", "4d", "1/3", "2/3", 0], ["Y", "6g", 0.2389, 0, 0.25], ["Pb", "6g", 0.6065, 0, 0.25]]}}, "values": {"volume_Å3_per_atom": 29.42, "density_g_per_cm3": 7.52, "formation_energy_eV_per_atom": -0.743, "cohesive_energy_eV_per_atom": 4.38, "band_gap_eV": 0.0, "formation_energy_with_spin_orbit_eV_per_atom": -0.76, "band_gap_with_spin_orbit_eV": 0.0, "magnetic_order": "ferromagnetic", "net_spin_moment_μB_per_formula_unit": 0.4, "largest_atomic_spin_moment_μB": 0.05}, "notes_on_the_results": {"notes": ["Relaxed Y₅Pb₃: space group P6_3/mcm, 16 atoms in the primitive cell, 29.42 Å³ per atom, 7.52 g/cm³", "Neighbours: Y1 has 6 Pb at 3.24 Å and 8 Y (2 at 3.33 and 6 at 3.89 Å). Y2 has 5 Pb (2 at 3.10, 1 at 3.32 and 2 at 3.61 Å) and 10 Y (2 at 3.74, 4 at 3.89 and 4 at 3.97 Å). Pb has 9 Y at 3.10 to 3.61 Å. The shortest Pb–Pb distance is 3.85 Å.", "Formation energy: −0.743 eV per atom, from hcp Y (space group P6_3/mmc, ferromagnetic in r²SCAN, unlike the real metal; the moments lower it by about 40 meV per atom) and fcc Pb (space group Fm-3m).", "Magnetism: undecided, since the lowest states are too close to rank with confidence. One has no moments, and the results here are for another, which is ferromagnetic, with a net moment of 0.40 μB per formula unit (μ₀M = 0.020 T). The moments within atomic spheres, whose radii are about 0.4 of each atom's shortest bond and so grow with it, are Y1 0.05, Y2 0.04 μB. DFT often gives a metal weak moments that the real one lacks, so these may not be real.", "No state is clearly lower than this one, of those found from eight collinear starts. On the structure relaxed from parallel spins, rougher runs with fewer k-points give the states these energies in meV per Y: parallel, −1.2; no moments, 0. With the full k-points, and relaxed only where that promised a gain, the best other state lies 0.2 meV per Y higher. One rougher run, whose opposed spins are slight within the atomic spheres, ended 0.4 meV per Y above parallel spins, and isn't counted among the other states.", "Band gap (r²SCAN): none, so it is a metal. The density of states at the Fermi level, averaged over about 0.1 eV, is 0.50 per eV per atom. Its spin polarisation is 2%, in favour of the majority spin.", "In r²SCAN it is a metal with spin–orbit coupling and without it. The density of states isn't corrected, since the ground state and the runs with and without the coupling don't all have the same net moment, which may or may not be the coupling's doing.", "Spin moments in μB with the coupling (and without it, on the same k-mesh), started from the ground state's own along c: net 0.64 (0.62) per formula unit. Orbital moments aren't counted.", "In r²SCAN the coupling lowers the formation energy by 0.017 eV per atom, to −0.760."]}, "run_times": {"this_calculation": ["r²SCAN single point, 8 runs (16 atoms): from 8 s (96 k-points, light settings) to 3.4 min (96 k-points, spin-polarised, light settings) on 4 vCPUs, summing to 9.8 min.", "r²SCAN single point, 4 runs: from 13 s (16 atoms, 288 k-points) to 1.7 min (32 atoms, 48 k-points, spin-polarised, light settings) on 16 vCPUs, summing to 3.3 min.", "r²SCAN relaxation (16 atoms, 96 k-points, 4 steps): 12 s on 16 vCPUs (Intel Xeon).", "r²SCAN single point with band energies (16 atoms, 288 k-points, bands at 68 k-points, spin-polarised): 2.9 min on 4 vCPUs (Intel Xeon 6975P-C).", "r²SCAN single point with density of states (16 atoms, 80 k-points, 640-point k-mesh for the density of states, spin-polarised): 78 s on 4 vCPUs (Intel Xeon 6975P-C).", "r²SCAN+SOC single point with density of states (16 atoms, 80 k-points, 640-point k-mesh for the density of states): 10 min on 16 vCPUs (Intel Xeon).", "Together these used 4.6 vCPU-hours."]}}